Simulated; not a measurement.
{"formula": "CaLaCoFeO6", "space_group": "Pc", "property": "band gap and magnetic moments under pressure", "method": {"name": "r²SCAN+U (U = 2.3 eV on Co and 2.5 eV on Fe), from cells of slightly less and more volume with the shape and atoms relaxed, at 0 K", "program": "dft", "known_error": "In our tests of r²SCAN on nine mostly stiff crystals without moments, the gap's dE/d ln V was on average 1.0 eV from the measured one and its dE/dP 7 meV per GPa, though a soft crystal's error per GPa can be many times that, and those tests say nothing of a magnet's slopes."}, "notes": ["The remaining notes are on the crystal's structure and ground state.", "In our tests on oxides, the gap in r²SCAN with a U missed measured ones by 0.5 eV on average, and was about as often too wide as too narrow.", "r²SCAN+U can choose the wrong magnetic order, or give one to a crystal that really has none."], "caution": "Some of these results are doubtful; see the notes after them.", "values": {"gap_slope_with_pressure_meV_per_GPa": 14.0, "gap_slope_with_log_volume_eV": -2.48, "least_direct_gap_slope_with_log_volume_eV": null, "log_moment_slope_with_log_volume": 0.39, "hydrostatic_bulk_modulus_GPa": 178}, "structure": {"cell": {"a": 5.405, "b": 5.401, "c": 9.337, "beta": 125.3}, "sites": [["Ca", "2a", 0, 0.2177, 0], ["La", "2a", 0.4889, 0.2695, 0.4996], ["Co", "2a", 0.2425, 0.2502, 0.7498], ["Fe", "2a", 0.7419, 0.2511, 0.249], ["O", "2a", 0.052, 0.0218, 0.2802], ["O", "2a", 0.4198, 0.4724, 0.2135], ["O", "2a", 0.482, 0.028, 0.7188], ["O", "2a", 0.5573, 0.2579, -0.0048], ["O", "2a", 0.9389, 0.2381, 0.5037], ["O", "2a", 1.0023, 0.4648, 0.7863]], "relaxed_in": "r²SCAN+U (U = 2.3 eV on Co and 2.5 eV on Fe)", "starting_structure": "a calculated one from the Materials Project"}, "ground_state": {"method": "r²SCAN+U", "program": "dft", "energy_above_hull_meV_per_atom": 19, "band_gap_eV": 0.49, "magnetic_order": "ferromagnetic"}, "notes_on_the_results": {"notes": ["With 2% less and more volume (steps of 0.02 in ln V), and the shape and atoms relaxed, in the same magnetic order, the pressure changes by +3.73 and −3.37 GPa, which is a bulk modulus of 178 GPa. Each 1% of volume changes a by 0.28%, b by 0.38% and c by 0.32%, and the angles too.", "The r²SCAN+U gap changes by +46 meV when squeezed and by −53 meV when stretched, so dE/d ln V is −2.48 eV and dE/dP is 14.0 meV per GPa.", "The least direct gap changes by +55 meV when squeezed and by −64 meV when stretched. Those make no single slope. The squeezed side alone gives a dE/d ln V of −2.77 eV and the stretched side −3.19, and neither counts as a result.", "The integral of the spin density's size, which is 0.64 μB per atom, changes by −0.73% when squeezed and by +0.83% when stretched, so d ln m/d ln V is 0.39. The net moment doesn't change."]}, "run_times": {"this_property": ["r²SCAN+U relaxation in a fixed cell, 7 runs (20 atoms, 200 k-points, spin-polarised): from 75 s (5 steps) to 3.2 min (4 steps) on 16 vCPUs, summing to 15 min.", "r²SCAN+U single point with band energies, 3 runs (20 atoms, 200 k-points, spin-polarised): from 29 s to 65 s (both of those: bands at 70 k-points) on 16 vCPUs, summing to 2.5 min.", "Together these used 4.6 vCPU-hours."]}}